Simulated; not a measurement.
{"formula": "GeO2", "space_group": "P4_12_12", "property": "point defect", "of": {"defect": "As on Ge's site"}, "method": {"name": "r²SCAN supercell at one k-point, searched from several starting structures in PBEsol, relaxed in VASP, given its energies by single points in our DFT code, corrected for its size, and set against HSE06's band edges", "program": "VASP 6.6.1 for the supercells' structures, with our DFT code for their energies, our DFT code for the band edges and the permittivity, and pydefect 0.10.1 for the correction", "known_error": "Twenty donors' levels were 0.15 eV from measured ones on average, but the seven deeper than 0.1 eV were 0.4 off and the worst 1.4; formation energies were 0.5 eV off for Schottky and Frenkel pairs, nearly all in halides, and a like calculation of neutral oxygen vacancies was 0.8 eV off. All those tests but the oxygen vacancies' had VASP's energies for the supercells, and not our DFT code's. The cells weren't relaxed again in our DFT code, which would usually change the energies only slightly. A capture's relaxation and emission peak are more sensitive to that."}, "notes": ["Charges from +1 to −1 were calculated, in a supercell of 48 atoms whose images lie 10.0 Å apart. There, at one mean-value k-point, away from Γ, VASP relaxed eleven defect structures with PBEsol, and then, with r²SCAN, the best at each charge that the defect held. A relaxation stops, often at its first step in the second functional, once it is predicted to gain under 4 meV more in the first or 8 meV in the second, and that gain is counted. One that runs out of steps may have up to 50 meV left. The size correction (after Kumagai and Oba) uses a static permittivity of 4.7 to 5.7 by axis.", "The remaining notes are on the crystal's structure and ground state.", "The gap in r²SCAN is typically 20 to 30% too narrow, by our tests."], "caution": "Some of these results are doubtful; see the notes after them.", "structure": {"cell": {"a": 4.98, "c": 7.11}, "sites": [["Ge", "4a", 0.1742, 0.1742, 0], ["O", "8b", 0.1671, 0.7742, 0.4573]], "relaxed_in": "r²SCAN", "starting_structure": "a calculated one from the Materials Project"}, "values": {"host_band_gap_eV": 5.45, "stable_charges": [1, -1], "transition_levels": [{"charges": "+1/-1", "above_valence_band_eV": 4.06, "below_conduction_band_eV": 1.39}], "formation_energy_with_fermi_level_at_valence_band_top_eV": {"+1": -2.72, "0": 1.71, "-1": 5.4}, "formation_energy_with_fermi_level_in_mid_gap_eV": 0.0, "growth_for_these_energies": {"favours_the_defect": "most", "chemical_potentials_from_elements_at_0_K_eV": {"As": -1.25, "Ge": -2.69}, "in_equilibrium_with": ["solid As₂O₃ from the Materials Project", "solid GeAs₂O₇ (structure by analogy)"]}}, "ground_state": {"method": "r²SCAN", "program": "our DFT code", "energy_above_hull_meV_per_atom": 72, "magnetic_order": "none"}, "notes_on_the_results": {"notes": ["Aligned by the mean electrostatic potential, HSE06's valence-band top lies 0.86 eV below r²SCAN's, and its conduction-band bottom 0.37 eV above r²SCAN's, whose gap is 4.21 eV with the supercell's settings. Unless it is said below, a deep level stays put while those edges move, so its depth changes by that edge's shift.", "The formation energies and levels are from single points in our DFT code with r²SCAN, at the same k-point, on the structures that VASP relaxed: the perfect cell's and the defect's at charges of +1, 0 and −1. The elements' energies are our DFT code's too, as the chemical potentials are. The structures, the spins, the orbitals that decide which states count and the relaxation that follows a capture are VASP's. So are r²SCAN's own gap and band edges above, and the energy by which the perfect crystal traps a carrier, which therefore compares only roughly with the energies here.", "The level (+1/−1) takes more than one electron at once (negative U), and there the charge 0 lies 0.37 eV higher.", "At a charge of +1, it has 4 O at 1.70 Å, where Ge had 4 O at 1.75 Å. At a charge of −1, it has 3 O at 1.74 to 1.82 Å, where Ge had 4 O at 1.75 Å (of which 1 O is now 2.84 Å away), and lies 0.3 Å off the site, and one O atom has moved 1.2 Å away from the defect's site.", "O₂ is taken as no richer than at 1000 K and 1 bar, and all else is at 0 K. With the Fermi level less than 2.72 eV above the valence-band top, or less than 0.05 eV below the conduction-band bottom, its energy is below zero, so it would form until it had pushed the Fermi level back.", "Only the nearest neighbours are listed, so longer bonds may be left out. HSE06 often makes so wide a gap too narrow, by a few tenths of an eV or, in the widest, by over 2 eV, so levels may lie further from one edge or both than is given, and one just inside the true gap may be missed. The edges' error also passes into the formation energies of charged states, and of those with a shallow or localised carrier.", "At one or more charges, the potentials at the distant atoms, on which the correction for the supercell's size is aligned, disagree among themselves. So that correction is unusually uncertain there, and the values that it's likeliest to spoil aren't given.", "The remaining notes are on the crystal's structure and ground state.", "The crystal lies 72 meV per atom above another structure of this formula, one from the Materials Project in space group P4_2/mnm."]}, "run_times": {"this_property": ["Our DFT code, r²SCAN single point (12 atoms, 64 k-points): 4 s on 4 vCPUs (AMD EPYC 9R45).", "Our DFT code, HSE06 single point (12 atoms, 32 k-points): 11 s on 16 vCPUs (AMD EPYC).", "Our DFT code, r²SCAN single point with band energies (12 atoms, 108 k-points, bands at 4 k-points): 6 s on 4 vCPUs (Intel Xeon 6975P-C).", "Our DFT code, r²SCAN DFPT Γ-point phonons, permittivity and Born charges with their ground state (12 atoms, 64 k-points, further k-points of its own for the field's response): 24 s on 16 vCPUs (AMD EPYC).", "pydefect, finite-size charge corrections, 11 runs: 2 to 3 s each on 4 vCPUs, summing to 24 s.", "Our DFT code, r²SCAN single point, 4 runs (48 atoms, 1 k-point): from 18 s to 33 s (spin-polarised) on 4 vCPUs (Intel Xeon), summing to 90 s.", "Its runs, timed or not, include those on the perfect crystal, and any on an element, but not those behind its hull of competing phases."]}}